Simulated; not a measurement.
{"reaction": "Nb(NEt2)5 → Nb(NEt2)4 + NEt2", "what": "Loss of NEt2 from pentakis(diethylamido)niobium as a radical, in the gas", "ligands": {"NEt2": "diethylamido"}, "about": "Each species is calculated as one uncharged molecule in vacuum, in its lowest form found, whatever its form in a real solid, liquid or vapour. Molecules are chosen to fill series, and some have never been made.", "series": ["Loss of NEt2 from M(NEt2)5 as a radical, in the gas", "Loss of X from NbX5 as a radical, in the gas", "Loss of NEt2 from Nb(NEt2)Z4 as a radical, in the gas"], "method": {"program": "The DFT code, in Gaussian basis sets, with all electrons and scalar relativity (X2C).", "structures": "Shapes, conformers and spins were searched with the learned potential OrbMol-v2. The lowest few of each spin were then relaxed in PBE0-D3(BJ), which also gave the harmonic vibrations. That used x2c-TZVPPall on C and H, and the energies' basis on other atoms.", "energies": "Single points on those structures, each with a search for lower electronic states, in x2c-TZVPPall (quadruple zeta from K on) with added diffuse functions, and with no counterpoise correction. Open shells are unrestricted, and so is a singlet where that lowers it. Each species has the spin that is lowest in ωB97M-V, which is the main method. ωB97M(2) is a double hybrid. Its second-order term can fail badly for a partly filled d shell, above all in the first row.", "thermal_terms": "An ideal gas at 1 bar, of rigid rotors with PBE0-D3(BJ)'s unscaled harmonic vibrations. The entropy of modes under about 100 cm⁻¹ is damped by Grimme's formula. Only one conformer counts, so entropies and free energies of floppy molecules are rough. All the methods share these terms, and the spin–orbit shift.", "charges_and_bond_orders": "Intrinsic charges and spin populations come from the DFT code's own form of intrinsic atomic orbitals, and bond orders are Wiberg–Mayer indices in similar orbitals.", "spin_orbit_coupling": "Its shift is that of self-consistent two-component PBE0, in a triple-zeta basis with spin–orbit core potentials on heavy atoms. A light degenerate radical has its first-order lowering instead, and a free F, Cl or Br atom has its hydride's shift plus that lowering (an atom's from the DFT code's built-in PBE atom)."}, "check_against_measurements": "This reaction counts as unchecked, as the check had too few cases like it. On 30 measured transition metals' bond enthalpies (nearly all to F, Cl or methyl, and none of them to Zr or Hf), ωB97M-V is off by a mean of 18 kJ/mol (4.8%), and passes the marks that were set beforehand.", "check_of_the_search": "Of 139 random reactions that were searched again, with 2.5 times the effort and other random starts, 0 of 263 species and 2 of 32 saddles came out over 4 kJ/mol lower. The largest fall in a barrier was 41 kJ/mol (13%). The reaction enthalpies moved by a mean of 0.1 kJ/mol (0.04%). That leaves out 1 whose repeat hadn't ended.", "products_less_reactants": {"enthalpy_at_298_K_kJ_per_mol": {"ωB97M-V": 188.7, "PBE0-D3(BJ)": 175.2, "r²SCAN-D4": 188.9, "ωB97M(2)": 215.8}, "agreement": "The 4 values agree on its sign. They span 41 kJ/mol, or 22% of ωB97M-V's.", "its_parts_kJ_per_mol": {"ωB97M-V electronic energy": 206.0, "spin–orbit shift": -0.1, "PBE0-D3(BJ) zero-point energy": -23.7, "heating to 298 K": 6.4}, "PBE0-D3(BJ)_entropy_at_298_K_J_per_mol_K": 259, "ωB97M-V_Gibbs_energy_at_1_bar_kJ_per_mol": {"298 K": 112, "500 K": 63, "700 K": 16}, "D3(BJ)_dispersion's_part_of_PBE0's_value_kJ_per_mol": 54.1}, "the_broken_bond_in_PBE0-D3(BJ)": {"ligand": "NEt2", "distances_Å": {"Nb–N": 2.06}, "bond_order": 0.88, "relaxed_force_constant_N_per_m": 231, "ligand's_intrinsic_charge_e": -0.32, "ligand's_Bader_charge_e": -0.51, "electronic_energy_to_part_the_unrelaxed_fragments_kJ_per_mol": 334, "their_relaxation_afterwards_kJ_per_mol": {"the rest": -124, "the ligand": -18}}, "ceilings_on_the_rate": {"method": "A rough ceiling, as no path was searched: the equilibrium constant, times the rate at which the two products would rejoin if every collision of hard spheres 5 Å across did so, and at most kT/h. A barrier to rejoining, a change of spin or the need to line up makes the real rate lower, perhaps by powers of ten. It's the forward rate alone, in the high-pressure limit, so a small molecule at a reactor's pressure can be far slower, and a surface far faster. The rates aren't checked against measurements, and an error of 10 kJ/mol changes one 8-fold at 300 °C. The methods share their entropies, whose error can be tenfold too, and isn't in the spread.", "200 °C": {"log10_of_the_rate_per_s": {"ωB97M-V": 2.1, "PBE0-D3(BJ)": 3.5, "r²SCAN-D4": 2.0, "ωB97M(2)": -0.9}, "spread_across_methods_in_powers_of_ten": 4.5, "in_ωB97M-V": {"set_by": "the products' parting", "ΔH_kJ_per_mol": 188, "log10_of_the_prefactor_of_exp(−ΔH/RT)_per_s": 22.8}}, "300 °C": {"log10_of_the_rate_per_s": {"ωB97M-V": 5.5, "PBE0-D3(BJ)": 6.7, "r²SCAN-D4": 5.5, "ωB97M(2)": 3.0}, "spread_across_methods_in_powers_of_ten": 3.7, "in_ωB97M-V": {"set_by": "the products' parting", "ΔH_kJ_per_mol": 187, "log10_of_the_prefactor_of_exp(−ΔH/RT)_per_s": 22.5}}, "400 °C": {"log10_of_the_rate_per_s": {"ωB97M-V": 7.9, "PBE0-D3(BJ)": 8.9, "r²SCAN-D4": 7.9, "ωB97M(2)": 5.8}, "spread_across_methods_in_powers_of_ten": 3.1, "in_ωB97M-V": {"set_by": "the products' parting", "ΔH_kJ_per_mol": 185, "log10_of_the_prefactor_of_exp(−ΔH/RT)_per_s": 22.3}}}, "species": [{"species": "Nb(NEt2)5", "name": "pentakis(diethylamido)niobium", "formula": "C20H50N5Nb", "spin": "singlet", "starts_relaxed": {"by the learned potential": 84, "by DFT, until clearly higher": 2}, "in_PBE0-D3(BJ)": {"bonds_to_the_centre": [{"ligand": "NEt2", "count": 1, "distances_Å": {"Nb–N": 1.989}, "bond_order": 1.0, "relaxed_force_constant_N_per_m": 316, "ligand's_intrinsic_charge_e": -0.26}, {"ligand": "NEt2", "count": 2, "distances_Å": {"Nb–N": 2.024}, "bond_order": 0.92, "relaxed_force_constant_N_per_m": 258, "ligand's_intrinsic_charge_e": -0.29}, {"ligand": "NEt2", "count": 2, "distances_Å": {"Nb–N": 2.06}, "bond_order": 0.88, "relaxed_force_constant_N_per_m": 231, "ligand's_intrinsic_charge_e": -0.32}], "angles_degrees": {"N–Nb–N": [86, 87, 100, 110, 140, 160]}, "centre's_charge_e": {"intrinsic": 1.48, "Bader": 2.52}, "dipole_moment_D": 0.67, "highest_filled_level_eV": -5.35, "orbital_gap_eV": 4.72, "zero_point_energy_kJ_per_mol": 1830.8, "entropy_at_298_K_J_per_mol_K": 881, "strongest_harmonic_infrared_bands_[cm⁻¹,km/mol]": [[1043, 352], [2996, 377], [3041, 183], [3115, 269], [3126, 302]], "atoms_Å": "Nb 0.000 0.000 0.000; C 1.016 -2.116 -3.428; C 1.123 -2.078 -1.911; N 1.258 -0.741 -1.351; C 2.397 0.004 -1.869; C 3.739 -0.686 -1.679; H 0.825 -3.139 -3.760; H 1.933 -1.780 -3.914; H 0.197 -1.487 -3.778; H 1.967 -2.706 -1.596; H 0.231 -2.529 -1.479; H 2.253 0.219 -2.937; H 2.418 0.969 -1.365; H 3.814 -1.607 -2.259; H 3.908 -0.931 -0.630; H 4.545 -0.026 -2.007; C 1.685 -2.988 1.790; C 0.239 -2.544 1.623; N 0.080 -1.102 1.695; C -0.053 -0.615 3.050; C -1.473 -0.647 3.602; H 1.761 -4.078 1.785; H 2.107 -2.624 2.729; H 2.296 -2.597 0.974; H -0.382 -3.036 2.384; H -0.136 -2.901 0.661; H 0.306 0.414 3.084; H 0.598 -1.197 3.717; H -1.883 -1.659 3.611; H -1.492 -0.272 4.628; H -2.135 -0.023 2.998; C -0.467 2.269 -3.098; C -0.243 2.546 -1.619; N -0.952 1.617 -0.758; C -2.320 2.014 -0.501; C -2.494 2.986 0.658; H -1.530 2.284 -3.349; H -0.073 1.286 -3.361; H 0.036 3.018 -3.715; H 0.827 2.494 -1.403; H -0.540 3.580 -1.393; H -2.748 2.465 -1.407; H -2.906 1.120 -0.292; H -1.942 3.915 0.498; H -2.137 2.542 1.590; H -3.548 3.245 0.785; C -3.978 -1.188 0.589; C -2.607 -1.822 0.398; N -1.689 -1.090 -0.449; C -2.163 -0.977 -1.823; C -2.539 -2.295 -2.485; H -4.499 -1.033 -0.357; H -3.898 -0.223 1.093; H -4.605 -1.835 1.207; H -2.141 -1.930 1.373; H -2.749 -2.839 0.008; H -3.026 -0.299 -1.892; H -1.379 -0.501 -2.412; H -3.441 -2.733 -2.054; H -1.736 -3.030 -2.399; H -2.731 -2.130 -3.547; C 3.725 1.596 1.211; C 2.460 0.802 1.504; N 1.238 1.356 0.934; C 1.039 2.746 1.285; C 0.851 3.031 2.769; H 4.598 1.029 1.542; H 3.742 2.555 1.730; H 3.837 1.791 0.143; H 2.585 -0.210 1.117; H 2.372 0.684 2.594; H 0.159 3.098 0.755; H 1.882 3.350 0.923; H -0.052 2.551 3.150; H 0.751 4.107 2.932; H 1.696 2.685 3.369"}}, {"species": "Nb(NEt2)4", "name": "tetrakis(diethylamido)niobium", "formula": "C16H40N4Nb", "spin": "doublet", "⟨S²⟩_in_ωB97M-V": 0.754, "starts_relaxed": {"by the learned potential": 80, "by DFT, until clearly higher": 2}, "in_PBE0-D3(BJ)": {"bonds_to_the_centre": [{"ligand": "NEt2", "count": 2, "distances_Å": {"Nb–N": 1.995}, "bond_order": 0.96, "relaxed_force_constant_N_per_m": 299, "ligand's_intrinsic_charge_e": -0.31}, {"ligand": "NEt2", "count": 2, "distances_Å": {"Nb–N": 2.006}, "bond_order": 0.93, "relaxed_force_constant_N_per_m": 291, "ligand's_intrinsic_charge_e": -0.33}], "angles_degrees": {"N–Nb–N": [104, 107, 112, 114]}, "centre's_charge_e": {"intrinsic": 1.28, "Bader": 2.19}, "centre's_intrinsic_spin_population": 1.04, "dipole_moment_D": 0.12, "highest_filled_level_eV": -4.31, "orbital_gap_eV": 4.07, "zero_point_energy_kJ_per_mol": 1454.6, "entropy_at_298_K_J_per_mol_K": 803, "strongest_harmonic_infrared_bands_[cm⁻¹,km/mol]": [[1036, 138], [2957, 385], [2983, 184], [3045, 208], [3122, 398]], "atoms_Å": "Nb 0.000 0.000 0.000; C 2.661 3.179 0.439; C 2.518 1.737 -0.027; N 1.233 1.439 -0.622; C 1.023 2.012 -1.941; C 1.861 1.376 -3.043; H 3.631 3.336 0.916; H 2.586 3.881 -0.393; H 1.879 3.431 1.159; H 3.341 1.500 -0.717; H 2.658 1.076 0.833; H -0.037 1.898 -2.189; H 1.207 3.095 -1.921; H 2.930 1.521 -2.877; H 1.616 1.815 -4.013; H 1.670 0.302 -3.090; C -2.812 2.135 1.467; C -2.131 2.076 0.106; N -1.822 0.732 -0.351; C -2.972 -0.064 -0.723; C -3.622 0.368 -2.030; H -2.197 1.639 2.220; H -3.788 1.647 1.456; H -2.968 3.172 1.775; H -2.750 2.600 -0.635; H -1.192 2.637 0.154; H -2.651 -1.104 -0.819; H -3.731 -0.062 0.073; H -4.012 1.385 -1.970; H -4.456 -0.291 -2.281; H -2.900 0.335 -2.849; C -1.175 -3.130 -2.343; C -0.350 -1.851 -2.332; N 0.390 -1.626 -1.107; C 1.483 -2.559 -0.936; C 2.503 -2.095 0.085; H -0.541 -4.014 -2.259; H -1.879 -3.144 -1.508; H -1.743 -3.215 -3.272; H 0.343 -1.868 -3.189; H -1.015 -0.997 -2.499; H 1.988 -2.705 -1.903; H 1.112 -3.551 -0.639; H 2.961 -1.153 -0.226; H 2.044 -1.943 1.064; H 3.298 -2.835 0.196; C 1.922 0.366 3.584; C 0.651 0.737 2.831; N 0.135 -0.312 1.976; C -0.406 -1.427 2.724; C -1.302 -2.321 1.891; H 2.710 0.069 2.889; H 2.283 1.213 4.171; H 1.751 -0.465 4.270; H 0.846 1.623 2.219; H -0.119 1.036 3.562; H -0.982 -1.043 3.580; H 0.400 -2.039 3.156; H -0.767 -2.731 1.032; H -1.673 -3.155 2.488; H -2.166 -1.764 1.519"}}, {"species": "NEt2", "name": "diethylaminyl radical", "formula": "C4H10N", "smiles": "CC[N]CC", "spin": "doublet", "⟨S²⟩_in_ωB97M-V": 0.754}], "run_times": ["search over shapes, conformers and spins, with the learned potential OrbMol-v2, 3 runs (15 to 76 atoms): 29 to 2,561 s each on 4 vCPUs (AMD EPYC, Intel Xeon).", "PBE0-D3(BJ) relaxations and vibrations, in the DFT code (76 atoms): 137 s on one H200.", "single points in four functionals, with PBE0's charges and bond orders, in the DFT code (76 atoms): 61 s on one H200.", "PBE0-D3(BJ) relaxations and vibrations, in the DFT code (61 atoms): 9,161 s on 32 vCPUs (AMD EPYC).", "single points in four functionals, with PBE0's charges and bond orders, in the DFT code (61 atoms): 815 s on 32 vCPUs (AMD EPYC).", "PBE0-D3(BJ) relaxations and vibrations, in the DFT code (15 atoms): 48 s on 4 vCPUs (AMD EPYC).", "single points in four functionals, with PBE0's charges and bond orders, in the DFT code (15 atoms): 64 s on 4 vCPUs (AMD EPYC).", "PBE0 single points without and with spin–orbit coupling, in the DFT code, 2 runs (61 to 76 atoms): 79 to 505 s each on 32 vCPUs (AMD EPYC).", "PBE0 single points without and with spin–orbit coupling, in the DFT code (15 atoms): 57 s on 4 vCPUs (AMD EPYC).", "PBE0-D3(BJ) single points of the two unrelaxed fragments, in the DFT code (61 atoms): 54 s on 32 vCPUs (AMD EPYC)."]}